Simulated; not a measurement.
{"property": "capture of carriers at a defect's level", "host": "monoclinic HfO₂", "formula": "HfO2", "space_group": "P2_1/c", "defect": "Lu on a site of Hf next to W on a site of Hf", "symbol": "Lu_Hf–W_Hf", "level": "(-1/-2)", "series": ["Capture at the levels of Lu_Hf–W_Hf in monoclinic HfO₂", "Capture at the (-1/-2) level of Lu_Hf in monoclinic HfO₂, alone and with a neighbouring defect", "Capture at the (-1/-2) level of W_Hf in monoclinic HfO₂, alone and with a neighbouring defect"], "method": "Every value is calculated by DFT, and not measured, in our plane-wave PAW DFT code. Each is under its method's name: the screened hybrid HSE06; DD-r²SCAN, which is r²SCAN with a share of 1/ε∞ = 0.22 of unscreened exact exchange; the middle-range hybrid HISS; or plain r²SCAN, whose gap is too narrow. The cell has 144 sites, on r²SCAN's lattice, with one mean-value k-point and smooth cutoffs centred on 510 eV (HSE06 and HISS) and 540 eV (DD-r²SCAN and r²SCAN). Each charge's start came from a search of many sites, shapes and spins in r²SCAN and HSE06, on an earlier build. HSE06 relaxed those starts. To find two states that a downhill path joins, one charge's structure is then given the other charge and relaxed. Each method relaxed both states at those spins, and followed each along the line through the minima, with closed shells kept unpolarised. Lower electronic states were searched for at both minima's structures, and not at the other points. The points take a looser SCF tolerance than the default, which moved a test's energy by under 0.2 meV. Where the carrier leaves its orbital on the defect, the difference of the two curves is extended as a straight line. Levels have Kumagai and Oba's correction (Phys. Rev. B 89, 195205), and count from that method's own band edges. The ions beyond the cell are added, as a second vibration that a point charge displaces, to the relaxation energies, Huang–Rhys factors, light, barriers and cross-sections. Cross-sections follow Alkauskas, Yan and Van de Walle (Phys. Rev. B 90, 075202), on each method's anharmonic curves. All take HSE06's electron–phonon coupling with the bands within 26 meV of the edge, uncorrected for the cell's charge, and a point charge's Sommerfeld factor at HSE06's harmonic mean mass. That analysis is by our own code. There is no spin–orbit coupling, dispersion term, vibrational entropy or narrowing of the gap by vibrations.", "lab_check": {"result": "This kind missed most of the marks that were set before it was compared with measurements. Only its levels passed. The figures are HSE06's, mostly for Si, Ge and GaN, and no gate oxide or silicon nitride was checked.", "levels": "Passed in HSE06 and DD-r²SCAN, and missed in the other two. 55 of 57 were found, and missed by 0.13 eV on average (10% of the gap), and by up to 0.67. DD-r²SCAN's missed by 0.13, HISS's by 0.18 and r²SCAN's by 0.28. Differences within a host missed by 0.14 eV, which is 90% of their mean size, though those over 0.2 eV had the right sign in 93% of pairs. The only three in oxides (Ga₂O₃ and ZnO) were all about 0.4 eV too shallow (34 to 71% of their depth). HSE06's gaps of GaN and AlN are 8% too narrow, and the other hybrids' 5 to 16% too wide. Oxides' gaps may be further off.", "relaxation_energies": "Missed. 20 were too large by 0.17 eV on average (53% of the measured mean), as an offset and not a factor, and the other hybrids' were larger still. In GaN about 0.07 eV of that comes from how the measured ones are defined. Changes within a host were good to 28%, and those over 0.1 eV had the right sign in 96% of pairs. Ten phonon energies were 37% too low, largely as they leave out the ions beyond the cell.", "light": "Missed. All 16 energies were too low, by 0.45 eV on average (17%; DD-r²SCAN's missed by 12% and HISS's by 11%) and by up to 1.3 in ZnO, though changes over 0.2 eV within a host all had the right sign. Ten widths in GaN were within 11% on average, but their order was unreliable.", "cross_sections": "Missed badly. 30 of 44 got a value. The 16 that release under three times their relaxation energy were off by a median factor of 10, and by up to 10⁵. The other 14 were off by a median factor of about 6,000, and by up to 10¹⁰ or more, nearly all too low, as were all 7 at attractive centres.", "barriers": "Missed. The cross-sections' own had a value for only 11, which missed by 0.02 eV on average, or as much as their size. Of the 16 classical barriers on the curves, 8 were under 0.1 eV, and the rest were 0.12 to 2.3 eV. So a high barrier or a small cross-section here doesn't show that the real capture is slow."}, "known_error": "A random sample, of 69 levels of 25 defects, was repeated in HSE06 in a cell about twice as large, at one k-point. In gaps over 2 eV the levels moved by 0.3% of the gap on average, the relaxation energies by 1.5% of their mean and the barriers by 5% of theirs. In narrower gaps those were 1.3%, 7% and 27%, the last mostly in a few cases. Cross-sections typically moved under twofold, but at worst by over 10⁵ (in Ge). By the later, fuller set of those repeats, about one in nine distances between the minima, and one in seven Huang–Rhys factors, moved by 10% or more. Searching 26 crossings in all coordinates changed their barriers by about 20% of their mean, and lowered 5 by over 0.1 eV. In a small cell, VASP's HSE06 repeated 172 sums of the two relaxation energies to 0.3% of their mean in the wider gaps, and to 0.5% in the narrower. In one more it ended in another electronic state, and was 55% higher. A barrier that rests on an extended curve is rough. Searching 61 defects again, with three times the random moves, found a lower state at 7 of their 183 stable charges (4%).", "definitions": "Q is the mass-weighted distance along the straight line from the higher charge's minimum (x = 0) to the lower's (x = 1). A charge's relaxation energy is its energy at the other's structure above its own minimum. Its phonon energy is from the cell's curvature along Q about that minimum, and its Huang–Rhys factor counts the phonons in its relaxation. A barrier on the curves is the least classical energy at which the two states meet, with the carrier at its band's edge. Tunnelling or a crossing off the line can make a real activation energy far lower, and a repulsive centre's field adds to it. Marcus's is (released − λ)²/4λ, for the mean relaxation energy λ, where the two are within twofold. A capture is inverted if it releases more than the final charge's relaxation energy. Light's energies are vertical ones, between the level and that band's edge. They're given where they lie in the gap and both charges keep the carrier on the defect, and don't show that it glows. A width is at half height, for a Gaussian. It takes one vibration along the line for all those in the cell, and so is narrower than they would give wherever soft and stiff ones both take part. A cross-section is for direct capture by many phonons alone, into one final structure, and is the coefficient over √(3kT/m), with the density-of-states mass. It leaves out capture through excited or hydrogen-like states, other vibrations, Auger capture and light, so a real one can be far larger. The carrier is taken to be in its band, though many oxides trap holes by themselves. A host's atom between the sites, with an empty site beside it, has sometimes just swung aside by about 1 Å, with its bonds whole. A small v is a vacancy.", "notes_with_values_in_HSE06_unless_they_name_another_method": ["In this host HSE06 traps a hole with no defect, about 0.11 eV from its band's edge. So a defect binds one only by as much as its level is deeper than that.", "Some of these results are doubtful; see the notes after them."], "band_gap_eV": {"HSE06": 5.72, "DD-r²SCAN": 6.58, "HISS": 6.58, "r²SCAN": 4.59}, "level_above_valence_band_eV": {"HSE06": 5.23, "DD-r²SCAN": 5.6, "HISS": 5.8, "r²SCAN": 4.5}, "distance_between_the_minima_u½Å": {"HSE06": 3.61, "DD-r²SCAN": 3.58, "HISS": 3.54, "r²SCAN": 3.57}, "longest_move_of_an_atom_Å": {"HSE06": 0.32, "DD-r²SCAN": 0.32, "HISS": 0.32, "r²SCAN": 0.3}, "part_of_each_relaxation_energy_from_ions_beyond_the_cell_eV": 0.28, "states": [{"charge": -1, "net_spin_μB": 2, "structure_in_HSE06": "One Lu lies on a 7-fold site of Hf, with 7 O at 2.13 to 2.32 Å. One W lies on a 7-fold site of Hf, with 7 O at 1.96 to 2.21 Å. Those two atoms are 3.95 Å apart.", "relaxation_energy_eV": {"HSE06": 1.39, "DD-r²SCAN": 1.42, "HISS": 1.46, "r²SCAN": 1.31}, "phonon_energy_meV": {"HSE06": 33, "DD-r²SCAN": 33, "HISS": 34, "r²SCAN": 31}, "Huang_Rhys_factor": {"HSE06": 37.0, "DD-r²SCAN": 38.0, "HISS": 38.0, "r²SCAN": 36.0}}, {"charge": -2, "net_spin_μB": 3, "structure_in_HSE06": "One Lu lies on a 7-fold site of Hf, with 7 O at 2.10 to 2.36 Å. One W lies on a 7-fold site of Hf, with 7 O at 2.00 to 2.72 Å. Those two atoms are 3.89 Å apart.", "relaxation_is_a_rough_one_from_an_extended_curve_in": "HSE06, DD-r²SCAN and r²SCAN", "relaxation_energy_eV": {"HSE06": 1.36, "DD-r²SCAN": 1.43, "HISS": 1.49, "r²SCAN": 1.17}, "phonon_energy_meV": {"HSE06": 26, "DD-r²SCAN": 27, "HISS": 28, "r²SCAN": 24}, "Huang_Rhys_factor": {"HSE06": 45.0, "DD-r²SCAN": 46.0, "HISS": 47.0, "r²SCAN": 40.0}}], "electron_capture": {"reaction": "Lu_Hf–W_Hf(-1) + e⁻ → Lu_Hf–W_Hf(-2)", "centre": "repulsive", "energy_released_eV": {"HSE06": 0.49, "DD-r²SCAN": 0.98, "HISS": 0.77, "r²SCAN": 0.09}, "barrier_rests_on_an_extended_curve_in": "DD-r²SCAN and r²SCAN", "barrier_on_the_curves_eV": {"DD-r²SCAN": 0.04}, "Marcus's_barrier_eV": {"HSE06": 0.14, "DD-r²SCAN": 0.03, "HISS": 0.08, "r²SCAN": 0.27}, "absorbed_light_that_frees_the_carrier_eV": {"HSE06": 1.89, "DD-r²SCAN": 2.4, "HISS": 2.23, "r²SCAN": 1.4}, "direct_multiphonon_cross_section_at_300_K_cm²": {"HSE06": 3.1e-20, "DD-r²SCAN": 2.6e-18, "HISS": 2.7e-19, "r²SCAN": 1.9e-22}, "its_range_among_the_hybrids_in_decades": 1.9, "in_HSE06": {"coupling_eV_per_u½Å": 0.0064, "coupling_taken_at": "Lu_Hf–W_Hf(-2)", "Sommerfeld_factor_at_300_K": 0.009, "coefficient_at_300_K_cm³_per_s": 2.9e-13, "cross_section_cm²": {"150 K": 4.1e-22, "450 K": 2.3e-19}, "its_activation_energy_near_300_K_eV": 0.14}}, "hole_capture": {"reaction": "Lu_Hf–W_Hf(-2) + h⁺ → Lu_Hf–W_Hf(-1)", "centre": "attractive", "energy_released_eV": {"HSE06": 5.23, "DD-r²SCAN": 5.6, "HISS": 5.8, "r²SCAN": 4.5}, "barrier_rests_on_an_extended_curve_in": "HSE06, DD-r²SCAN, HISS and r²SCAN", "barrier_on_the_curves_eV": {"HSE06": "over 2.5", "DD-r²SCAN": "over 2.5", "HISS": "over 2.5", "r²SCAN": "over 2.5"}, "Marcus's_barrier_eV": {"HSE06": "over 2.5", "DD-r²SCAN": "over 2.5", "HISS": "over 2.5", "r²SCAN": 2.14}, "emitted_light_eV": {"HSE06": 3.83, "DD-r²SCAN": 4.18, "HISS": 4.34, "r²SCAN": 3.19}, "its_width_at_0_K_eV": {"HSE06": 0.51, "DD-r²SCAN": 0.51, "HISS": 0.52, "r²SCAN": 0.5}, "doubts_on_the_cross_section": "In HSE06 the capture releases over three times its relaxation energy, where one vibration gives far too little, and other routes usually take over. The coupling along the line is very weak, as it is where symmetry forbids it, so other vibrations, or a band just past the edge, may carry the capture. An attractive centre often captures much faster through its hydrogen-like states.", "direct_multiphonon_cross_section_at_300_K_cm²": {"HSE06": "under 1e-24", "DD-r²SCAN": "under 1e-24", "HISS": "under 1e-24", "r²SCAN": "under 1e-24"}, "in_HSE06": {"coupling_eV_per_u½Å": 0.003, "coupling_taken_at": "Lu_Hf–W_Hf(-2)", "Sommerfeld_factor_at_300_K": 30.0}}, "agreement_between_methods": {"the_level_lies": {"in the gap's upper half": "HSE06, DD-r²SCAN, HISS and r²SCAN"}, "the_lower_barrier_on_the_curves_is": {"the electron's": "HSE06, DD-r²SCAN, HISS and r²SCAN"}, "the_electron's_capture_is": {"not inverted": "HSE06, DD-r²SCAN, HISS and r²SCAN"}, "the_hole's_capture_is": {"inverted": "HSE06, DD-r²SCAN, HISS and r²SCAN"}, "range_of_λ_among_the_hybrids_as_percent_of_its_mean": 7}, "atoms_in_HSE06": {"orbital_that_takes_the_carrier": "By Löwdin's projections at x = 0.5 and one k-point, which can make like atoms differ, it has 70% on W1 (mostly d) and 6% on O8 (mostly p), and 1% on the half of the atoms that is furthest from the defect.", "bonds_and_near_distances_that_change_most_Å_from_-1_to_-2": ["O8–W1 2.209 → 2.718", "Hf1–O8 2.221 → 2.127", "Hf2–O8 2.178 → 2.089", "O5–W1 2.138 → 2.227", "O6–W1 2.164 → 2.249", "Hf3–O8 2.159 → 2.076"], "columns": "atom | place at x = 0, in Å from the defect's middle | move to x = 1, in Å | moments at x = 0 and 1, in μB | Bader charges likewise", "nearest_atoms": ["Lu1 | 1.45 -1.31 -0.24 | 0.03 -0.02 0.00 | 0.01 0.02 | 2.23 2.22", "W1 | -1.45 1.31 0.24 | 0.08 -0.08 0.15 | 1.52 2.28 | 2.48 2.03", "O1 | 0.19 0.28 0.50 | 0.20 0.01 0.00 | 0.06 0.10 | -1.31 -1.33", "O2 | -0.26 2.80 -0.53 | -0.04 0.01 0.02 | 0.07 0.06 | -1.32 -1.35", "O3 | -0.70 2.01 2.03 | 0.05 0.01 0.13 | 0.03 0.07 | -1.32 -1.33", "O4 | -0.34 -2.42 -0.57 | -0.01 0.04 0.01 | 0.00 0.00 | -1.36 -1.37", "O5 | -3.02 2.41 1.19 | -0.05 0.02 0.01 | 0.04 0.06 | -1.38 -1.41", "O6 | -2.06 -0.16 -1.23 | -0.04 0.03 -0.02 | 0.04 0.05 | -1.38 -1.40", "O7 | -2.49 -0.23 1.38 | -0.03 -0.06 0.03 | 0.03 0.06 | -1.38 -1.39", "O8 | -2.56 2.32 -1.38 | -0.15 0.17 -0.23 | 0.03 0.05 | -1.38 -1.39", "O9 | 0.71 -0.63 -2.23 | 0.01 -0.01 -0.01 | 0.00 0.00 | -1.36 -1.36", "O10 | 2.17 -2.83 1.23 | 0.01 -0.01 0.00 | 0.00 0.00 | -1.41 -1.42", "O11 | 3.10 -0.13 -1.27 | 0.01 0.00 -0.01 | 0.00 0.00 | -1.42 -1.42", "O12 | 2.61 -2.90 -1.47 | 0.01 -0.01 -0.01 | 0.00 0.00 | -1.41 -1.41", "Hf1 | -3.64 3.88 -0.23 | 0.02 -0.03 -0.02 | 0.01 0.02 | 2.77 2.77", "Hf2 | -0.99 3.43 -2.40 | -0.03 -0.02 0.00 | 0.02 0.02 | 2.76 2.75", "Hf3 | -3.21 0.86 -2.84 | -0.01 0.04 -0.01 | 0.01 0.01 | 2.77 2.76"]}, "curves_in_HSE06": {"columns": "x | Q in u½Å | the cell's energy in eV above its own minimum, of Lu_Hf–W_Hf(-1) | of Lu_Hf–W_Hf(-2). Brackets mark a point that the curve leaves out, as one charge's electrons are changing their state there or before it, and a dash one that wasn't obtained.", "points": ["-0.95 | -3.43 | 2.667 | (3.444)", "-0.75 | -2.72 | 1.456 | (2.244)", "-0.54 | -1.95 | 0.648 | (1.447)", "-0.32 | -1.16 | 0.199 | (1.009)", "0.00 | 0.00 | 0.000 | (0.823)", "0.25 | 0.90 | 0.090 | 0.598", "0.50 | 1.80 | 0.326 | 0.266", "0.75 | 2.70 | 0.672 | 0.066", "1.00 | 3.61 | 1.109 | 0.000", "1.36 | 4.92 | 1.891 | 0.135", "1.77 | 6.38 | (2.832) | 0.591", "2.19 | 7.91 | – | 1.390", "2.65 | 9.55 | – | 2.591"]}, "host_crystal": {"primitive_cell_Å": ["5.1136 0.0000 -0.0068", "0.0000 5.1816 0.0000", "-0.8647 0.0000 5.2237"], "supercell_matrix": [[-1, 2, -1], [1, 2, 1], [2, -1, -1]], "nearest_image_Å": 12.4, "means_over_directions_in_r²SCAN": {"optical_permittivity": 4.55, "static_permittivity": 17.6, "mean_longitudinal_optical_phonon_meV": 83}, "masses_of_one_band_and_valley_in_HSE06": {"electron": {"density_of_states": 1.6, "harmonic_mean": 1.3}, "hole": {"density_of_states": 3.1, "harmonic_mean": 2.7}}}, "notes_on_the_results": {"notes_with_values_in_HSE06_unless_they_name_another_method": ["This Lu_Hf–W_Hf(-1) lies 0.05 eV above the lowest that was found at that charge. The level between the two charges' lowest states is at 5.27 eV from the valence band's edge.", "At the other charge's structure Lu_Hf–W_Hf(-2) has a lower electronic state than the one whose values are given: by 0.08 eV in HISS (net spin 3 μB).", "In the search for starts this pair at -2 lay above its separated parts at every Fermi level, so there it isn't bound, and would last only while they can't move."]}, "run_times": ["HSE06 relaxation and search for lower electronic states in our DFT code, 3 runs (144 atoms): 36 to 44 s each on one H100.", "HSE06 in our DFT code: both charges' relaxations, the points of both curves, and the searches for lower electronic states (144 atoms): 337 s on one H100.", "HSE06 relaxation of the perfect supercell, and band edges in the primitive cell, in our DFT code (144 atoms): 19 s on one H200.", "HSE06 electron–phonon couplings with the band edges in our DFT code (144 atoms): 118 s on one H100.", "DD-r²SCAN in our DFT code: both charges' relaxations, the points of both curves, and the searches for lower electronic states (144 atoms): 395 s on one H100.", "DD-r²SCAN relaxation of the perfect supercell, and band edges in the primitive cell, in our DFT code (144 atoms): 17 s on one H200.", "HISS in our DFT code: both charges' relaxations, the points of both curves, and the searches for lower electronic states (144 atoms): 396 s on one H100.", "HISS relaxation of the perfect supercell, and band edges in the primitive cell, in our DFT code (144 atoms): 49 s on one H200.", "r²SCAN in our DFT code: both charges' relaxations, the points of both curves, and the searches for lower electronic states (144 atoms): 1,567 s on 32 vCPUs (AMD EPYC 9755).", "r²SCAN relaxation of the perfect supercell, and band edges in the primitive cell, in our DFT code (144 atoms): 20 s on 32 vCPUs (AMD EPYC)."]}